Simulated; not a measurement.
{"formula": "Ti6CTe", "space_group": "R-3m", "property": "electric field gradients and quadrupole couplings", "method": {"name": "r²SCAN", "program": "dft", "known_error": "In our tests on 74 crystals, 83 quadrupole couplings of various elements lay typically 10% from the measured ones, and within 25% four times in five, though small ones can be far off."}, "notes": ["The gradients are for atoms at rest. Vzz is the tensor's principal value of largest size. A coupling is the size of eQVzz/h, for the isotope's tabulated quadrupole moment Q (Stone, IAEA, INDC(NDS)-0833, 2021).", "Spin–orbit coupling is left out, which can move the gradients at and beside Te. In our tests it moved some heavy elements' by next to nothing, and Bi's in Bi₂Se₃ by over half."], "caution": "Some of these results are doubtful; see the notes after them.", "structure": {"cell": {"a": 8.041, "c": 7.017}, "sites": [["Ti", "18h", 0.1279, 0.8721, 0.1493], ["C", "3a", 0, 0, 0], ["Te", "3b", 0, 0, 0.5]], "relaxed_in": "r²SCAN", "starting_structure": "a calculated one from the Alexandria database"}, "values": {"sites": {"Ti": {"Vzz_1e21_V_per_m2": -5.99, "asymmetry": 0.89, "Vzz_axis": "towards a neighbouring C", "isotope": "49Ti", "quadrupole_coupling_size_MHz": 35.8, "highest_NQR_line_MHz": 7.01}, "C": {"Vzz_1e21_V_per_m2": 0.9, "asymmetry": 0.0}, "Te": {"Vzz_1e21_V_per_m2": 7.79, "asymmetry": 0.0}}}, "ground_state": {"method": "r²SCAN", "program": "dft", "energy_above_hull_meV_per_atom": 90, "magnetic_order": "none"}, "notes_on_the_results": {"notes": ["At C and Te, a coarser mesh of k-points may change the gradient by up to a quarter, or by 0.04 × 10²¹ V/m² where it is small.", "Where the asymmetry is near 1, Vzz's sign and axis say little."]}, "run_times": {"this_property": ["r²SCAN single point with electric field gradients (8 atoms, 2,800 k-points): 14 s on 16 vCPUs (AMD EPYC).", "r²SCAN single point with electric field gradients (8 atoms, 1,408 k-points): 21 s on 4 vCPUs (AMD EPYC).", "Together these used 5.1 vCPU-minutes."]}}